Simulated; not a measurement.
{"material": "amorphous Sb₄₀In₁₂Te₂₇Se₂₁", "family": "selector and phase-change alloys", "design": {"base": "Sb", "second": "Te", "second_percent": 27, "third": "In", "third_percent": 12, "fourth": "Se", "fourth_percent": 21}, "nominal_atomic_percent": {"In": 12.0, "Sb": 40.0, "Se": 21.0, "Te": 27.0}, "method": "A learned potential (a NEP) cooled 6 melts of about 100 atoms (starting temperature 1200 K) at 0.7 to 6.3 K/ps, under 0.3 GPa, and another, PET-MAD, annealed them. r²SCAN+rVV10 then relaxed each glass's atoms and volume at 0 K. The melts were cooled under a load, which was chosen to bring six trial glasses near their measured densities. So fast a quench leaves more disorder than a real glass has, and the composition may really crystallise or unmix. The cells were relaxed in r²SCAN+rVV10 at one k-point, without spin, first by VASP and then more tightly by our DFT code, which moved a cell's atoms by up to 1.01 Å. The density, the neighbours, the spectrum and HSE06's levels are our DFT code's, of the cells as it left them. The moduli, the formation energy and any dielectric constant are VASP's, of the cells as VASP had left them. A cell counts as relaxed if no force is over 0.15 eV/Å. A learned potential proposes how the ions follow a strain or a field, and directions in which it slides are pinned. That can leave one cell's modulus a fifth too high. The moduli are Voigt's averages, an upper bound. Neighbours are counted within 0.4 Å of the sum of their covalent radii but not across four-membered rings, and their means are over the atoms. The mean bond length averages each kind of bond's median. The formation energy is from the elements' crystals and molecules, whose runs had their own cutoff and k-meshes, with no correction. The electrons' responses are plain r²SCAN's. The spectrum is our DFT code's, of independent electrons on a 2×2×2 mesh, with the empty bands raised by HSE06's shift. Tauc's line is fitted where α is 100,000 to 400,000 per cm. The index is at 1550 nm, from that spectrum alone. The index leaves out the defects' absorption, below the Tauc gap or under 0.25 eV in r²SCAN. From that cut up to the foot of the range of Tauc's fit, or to 0.2 eV above the cut if that is higher, ε₂ is capped by a curve of Tauc's form, (1 − cut/E)², which is scaled to meet the spectrum there, so that ε₂ falls to zero with no step. That shape is a choice. The index's standard error holds the cut and the cap still. A nearly gapless cell's index can be a fifth from the others'. In plain r²SCAN the mean gap of the cells is 0.55 eV at Γ, but 0.30 eV on the spectrum's mesh, so a gap at Γ can overstate a cell's band gap.", "check_against_measurements": {"summary": "Against measurements on chalcogenide films and glasses, this method's mean error, and its root-mean-square error in a change, were: density 3% low and 4% (32 cases, and 1 with no value); Young's modulus 14% low and 20% (32 cases); index 7% high and 11% (18 cases); dielectric constant κ 4% high and 24% (8 cases, and 2 with no value); Tauc gap 22% low and 29% (27 cases). Over amorphous materials of all sorts, they were 1% high and 2% for 50 bond lengths, and 1% high and 13% for 53 coordination numbers. Between like materials the Tauc gap did no better than predicting no change. There were too few cases to judge dielectric constant κ. No formation energy or thermal conductivity was compared. The check didn't have the cap on the spectrum, or our DFT code's relaxation, spectra and levels, so the errors with those are untested.", "properties": {"density": {"bar": "met", "least_change_taken_as_resolved": "10%"}, "Young's modulus": {"bar": "missed, with an error in a change of 20%, against a bar of 13% and 44% for predicting no change", "least_change_taken_as_resolved": "22%"}, "refractive index": {"bar": "missed, with an error in a change of 11%, against a bar of 3.5% and 22% for predicting no change", "least_change_taken_as_resolved": "13%"}, "mean bond length": {"bar": "missed, with an error in a change of 2.7% among films, against a bar of 2% and 22% for predicting no change", "least_change_taken_as_resolved": "4%"}, "mean coordination number": {"bar": "missed, with an error in a change of 13% (15% among films), against a bar of 10% and 69% for predicting no change", "least_change_taken_as_resolved": "17%"}}, "failed": {"Tauc gap, between like materials": "an error in a change of 29%, against a bar of 9% and 24% for predicting no change"}}, "density_g_per_cm3": {"mean": 5.768, "standard_error": 0.019, "cells": 6}, "youngs_modulus_gpa": null, "refractive_index": {"mean": 4.43, "standard_error": 0.071, "cells": 6}, "static_dielectric_constant": {"mean": 36.808, "standard_error": 2.464, "cells": 2}, "tauc_gap_ev": {"mean": 0.721, "standard_error": 0.041, "cells": 6}, "mean_coordination": {"mean": 2.91, "standard_error": 0.033, "cells": 6}, "mean_bond_length_angstrom": {"mean": 2.81, "standard_error": 0.006, "cells": 6}, "formation_energy_ev_per_atom": {"mean": -0.126, "standard_error": 0.004, "cells": 6}, "reuss_lower_bound_on_youngs_modulus_gpa": null, "neighbours": {"In": {"Sb": {"number": 0.458, "median_distance_angstrom": 2.909}, "Se": {"number": 2.0, "median_distance_angstrom": 2.688}, "Te": {"number": 1.681, "median_distance_angstrom": 2.895}}, "Sb": {"In": {"number": 0.138, "median_distance_angstrom": 2.909}, "Sb": {"number": 1.25, "median_distance_angstrom": 2.913}, "Se": {"number": 0.708, "median_distance_angstrom": 2.65}, "Te": {"number": 1.05, "median_distance_angstrom": 2.869}}, "Se": {"In": {"number": 1.143, "median_distance_angstrom": 2.688}, "Sb": {"number": 1.349, "median_distance_angstrom": 2.65}}, "Te": {"In": {"number": 0.747, "median_distance_angstrom": 2.895}, "Sb": {"number": 1.556, "median_distance_angstrom": 2.869}, "Te": {"number": 0.037, "median_distance_angstrom": 2.925}}}, "spectrum": {"note": "Near and below the gap it includes the defect states that so fast a quench leaves. There one cell's transition can dominate, and so coarse a mesh can exaggerate it.", "photon_energy_ev": [0.2, 0.7, 1.2, 1.7, 2.2, 2.7, 3.2, 3.7], "epsilon_2": [0.0, 2.62, 7.229, 13.627, 17.188, 17.849, 16.895, 14.716]}, "each_cells_hse06_gap_between_levels_at_gamma_ev": [0.787, 0.782, 0.804, 0.401, 0.616, 1.041], "hse06_shift_of_the_spectrum_ev": 0.257, "each_cells_refractive_index": [4.526, 4.334, 4.563, 4.452, 4.574, 4.115], "notes_on_the_results": {"why_null": "Values of youngs_modulus_gpa and reuss_lower_bound_on_youngs_modulus_gpa that aren't known to be sound are left out.", "remarks": ["4 of the 6 melts showed Bragg peaks at first, and ended amorphous only when cooled again, faster.", "Cell 1 gave no response to a field. As VASP had left it, its gap in r²SCAN is under 0.25 eV on the spectrum's finer mesh, which is too narrow for a finite field, and its response is left out.", "Cell 4 gave no response to a field. As VASP had left it, its gap in r²SCAN is under 0.25 eV, which is too narrow for a finite field.", "HSE06's highest filled and lowest empty levels at Γ may be a defect's.", "HSE06's shift is how much further apart it puts the six levels on each side of the gap, on average, than r²SCAN does.", "Tauc's line is fitted to the cells' mean r²SCAN spectrum of independent electrons, raised by HSE06's shift, where α is 100,000 to 400,000 cm⁻¹.", "The cells that have a spectrum have a mean density of 5.768 g/cm³.", "These cells' mean spectrum absorbs at the index's wavelength (α is about 30,000 cm⁻¹, before any cap), so that figure is the real part.", "The index depends on the place and the shape of its cut. With a linear ramp from 0.2 eV below the cut to 0.2 eV above it, in place of the cap, it would be 4.520."]}, "run_times": ["melt and quench on a learned NEP in LAMMPS, and an anneal on PET-MAD-S 1.6, 6 runs (100 atoms): 1,339 to 1,765 s each on 4 vCPUs (AMD EPYC).", "r²SCAN+rVV10 relaxation in our DFT code, 6 runs (100 atoms): 91 to 233 s each on 8 vCPUs (AMD EPYC).", "r²SCAN optical spectrum and HSE06 levels in our DFT code, 6 runs (100 atoms): 119 to 323 s each on 16 vCPUs (AMD EPYC, Intel Xeon)."]}